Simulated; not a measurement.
{"formula": "Y3Pd4As4", "space_group": "Immm", "property": "Bader charges", "method": {"name": "r²SCAN, with Bader's analysis of the density", "program": "our DFT code", "known_error": "In our tests on over 100 crystals, our DFT code's and VASP's mean charges of an element differed by 0.01 e in the median, and by about 0.3 e at most, in perchlorates, where our DFT code's match a calculation with all the electrons."}, "notes": ["Sites are numbered by element in the order of the structure's list, and are given only where an element's atoms differ by 0.05 e or more.", "A Bader charge is not an oxidation state: in a salt it's usually smaller, and in an alloy it also counts how the atoms share the space.", "Our own script averages the atoms' charges, and gives any maximum of the density on a bond between two like atoms of a non-metal or metalloid to those atoms.", "Electrons between the atoms, as in an electride, count as an atom's unless the density has a maximum there."], "values": {"mean_charges_e": {"Y": 1.76, "Pd": -0.46, "As": -0.86}, "charges_of_unlike_sites_e": {"As1": -1.14, "As2": -0.58}, "mean_basin_volumes_Å3": {"Y": 15.1, "Pd": 18.5, "As": 21.8}}, "structure": {"cell": {"a": 4.156, "b": 7.138, "c": 13.94}, "sites": [["Y", "2a", 0, 0, 0], ["Y", "4j", 0.5, 0, 0.3716], ["Pd", "8l", 0, 0.2999, 0.3272], ["As", "4h", 0, 0.2003, 0.5], ["As", "4i", 0, 0, 0.2157]], "relaxed_in": "r²SCAN", "starting_structure": "a calculated one from the Alexandria database"}, "ground_state": {"method": "r²SCAN", "program": "our DFT code", "energy_above_hull_meV_per_atom": 34, "magnetic_order": "none"}, "run_times": {"this_property": ["Our DFT code, r²SCAN single point with Bader charges (11 atoms, 432 k-points): 40 s on 4 vCPUs (AMD EPYC)."]}}